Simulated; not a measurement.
{"formula": "Li4RhNbO6", "space_group": "C2", "property": "spin–orbit splittings at the band edges", "method": {"name": "r²SCAN with spin–orbit coupling", "program": "dft", "known_error": "In our tests on 11 semiconductors with no atom heavier than tellurium, r²SCAN's split-off energies were typically 5% under the measured ones (in Carrier and Wei, arXiv:cond-mat/0403409), while its gaps are usually too narrow, and its spin splittings have had only one test against measurement (Sakano et al., arXiv:1205.3005)."}, "notes": ["The bands, and so the gap, were made self-consistent with spin–orbit coupling, with no atom moved.", "Coordinates of k are in the reciprocal axes of the conventional cell.", "The remaining notes are on the crystal's structure and ground state.", "In our tests on compounds of Rh, Ir, Pd, Pt or Au with oxygen or a halogen, the gap in r²SCAN was typically 30 to 50% narrower than HSE06's, which may itself be too wide."], "structure": {"cell": {"a": 5.071, "b": 8.793, "c": 5.157, "beta": 108.88}, "sites": [["Li", "2a", 0, 0, 0], ["Li", "2a", 0, 0.3152, 0], ["Li", "2a", 0, 0.6741, 0], ["Li", "2b", 0, 0.1616, 0.5], ["Rh", "2b", 0, 0.8291, 0.5], ["Nb", "2b", 0, 0.4955, 0.5], ["O", "4c", 0.2371, 0.6579, 0.739], ["O", "4c", 0.2429, 0.336, 0.7383], ["O", "4c", 0.2447, 0.4938, 0.2642]], "relaxed_in": "r²SCAN", "starting_structure": "a calculated one from the Open Quantum Materials Database"}, "values": {"r²SCAN_gap_without_the_coupling_eV": 2.42, "r²SCAN_gap_with_the_coupling_eV": 2.4, "valence_top_at": "near k = (0.01, 0.99, −0.02)", "conduction_bottom_at": "near k = (0.17, 0.67, −0.42)", "valence_spin_splitting_meV": 4, "valence_spin_splitting_coefficient_α_eV_Å": 0.08, "conduction_spin_splitting_meV": 33}, "ground_state": {"method": "r²SCAN", "program": "dft", "energy_above_hull_meV_per_atom": 14, "magnetic_order": "none"}, "notes_on_the_results": {"notes": ["Without the coupling, neither edge is a threefold level that lies clear of the other bands, so no split-off energy is given.", "Spins at the valence edge: the band's two branches lie 4.0 meV apart. The edge lies 0.027 Å⁻¹ from the zone-boundary point k = (0, 1, 0), where time reversal makes them meet, and under 1 meV higher than the band there. Near that point they part by 2αk, with a linear coefficient α of 0.08 eV Å roughly along [0 0 1], under 0.05 roughly along [3 0 1], and next to nothing at right angles to both. The spins keep mostly to one axis, along [1 0 −3]. Their component along it makes up 91% of their squared length, with each direction of k weighted by its splitting squared. Rashba's pattern makes up 1% of the spins' squared length, with the same weights.", "Spins at the conduction edge: the band's two branches lie 33 meV apart. The edge is a valley away from the k-points at which time reversal makes them meet, so it has no linear coefficient. Of such points the band comes nearest to the edge at the zone-boundary point k = (0, 1, 0.5), 65 meV higher, near which its branches part by 2αk, with α of 0.14 eV Å roughly along [3 0 2] and next to nothing across it."]}, "run_times": {"this_property": ["r²SCAN+SOC single point with band energies (12 atoms, 100 k-points, with a search for the band edges over many further k-points): 17 s on 16 vCPUs (AMD EPYC)."]}}